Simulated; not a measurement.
{"material": "amorphous Ga₀.₈Sr₀.₂O₁.₄ on GaN", "family": "amorphous insulators on GaN and silicon carbide", "design": {"channel": "GaN", "host": "Ga", "guest": "Sr", "share": 0.2, "nitrogen": 0}, "what": "one cell of amorphous Ga₀.₈Sr₀.₂O₁.₄", "formula": "Ga40Sr10O70", "method": "Quenched from the melt with the learned potential PET-MAD, which also gave the vibrations, and relaxed with its cell in r²SCAN (our DFT code). The gap with vibrations is from one snapshot, so its difference from the gap at rest is noisy. A gap is at Γ. It passes over one filled level for every 20 anions, and up to as many empty ones that are spread over fewer than ten atoms. The optical permittivity is from r²SCAN in VASP.", "check_against_measurements": {"summary": "Barriers for holes were compared with 18 photoemission values from three groups, mostly of simple oxides on GaN. A change of insulator within one group's values was 0.63 eV off, against 1.03 eV for predicting no change, but among the metal oxides alone it was hardly better than predicting no change. Barriers for electrons failed the same check (1.6 eV off, no better than no change), and oxynitrides, the interface's own dipole and the other properties are unchecked.", "properties": {"barrier for holes": {"bar": "missed, with an error in a change of 0.63 eV, where 0.5 was allowed and predicting no change gives 1.03", "least_change_taken_as_resolved": "0.65 eV"}}, "failed": {"barrier for electrons": "an error in a change of 1.63 eV, against a bar of 0.50 and 1.60 for predicting no change"}}, "known_limit": "Against 12 measured cases on GaN and SiC, ten of this method's conduction edges were within about 0.8 eV, as often high as low. MgO's was about 3 eV too low, and that of an oxide of Al and Ti 1.5 eV too high. So a change in the barrier for electrons between insulators was no better than predicting none.", "caveats": ["By our own rule, a cell is partly crystallised if its cations' strongest Bragg peak is over half a perfect crystal's. Glassy ones have 0.15 to 0.4 of it, and some lie between.", "The hybrid's gaps of these glasses can miss those of real films by about 2 eV either way. Silica's is 9.9 eV against a measured 8.9 (Afanas'ev and Stesmans, 2000), and MgO's barriers on GaN are 2.3 eV for holes and 0.1 for electrons, against a measured 1.2 and 2.8 (Supardan and colleagues, 2019)."], "quench_ps": 14.1, "partly_crystallised": false, "density_g_cm3": 4.635, "optical_permittivity_zz": 3.137, "gap_ev": {"r2scan": 2.819, "hse06": 3.924, "dielectric_dependent_pbe0": 5.333, "dielectric_dependent_pbe0_with_vibrations": 5.103}, "cations": {"Ga": {"anions_around": 4.275, "median_bond_angstrom": 1.868}, "Sr": {"anions_around": 6.6, "median_bond_angstrom": 2.591}}, "largest_force_left_ev_angstrom": 0.032, "structure_from_learned_potential": {"lattice_angstrom": [[11.944, 0.0, 0.0], [0.0, 11.944, 0.0], [0.0, 0.0, 11.944]], "sites_fractional": [["O", 0.6897, 0.9335, 0.1915], ["O", 0.1695, 0.8536, 0.9936], ["O", 0.3713, 0.27, 0.1277], ["O", 0.133, 0.4574, 0.8663], ["Ga", 0.9546, 0.8656, 0.5014], ["O", 0.0755, 0.637, 0.7662], ["Ga", 0.0682, 0.3156, 0.4077], ["O", 0.3463, 0.541, 0.8657], ["Ga", 0.2688, 0.4524, 0.9664], ["O", 0.549, 0.4177, 0.4906], ["O", 0.5862, 0.971, 0.4574], ["O", 0.6267, 0.1433, 0.2903], ["Ga", 0.6721, 0.5299, 0.1612], ["O", 0.5649, 0.1721, 0.0688], ["Ga", 0.8822, 0.093, 0.3818], ["O", 0.2552, 0.8914, 0.2016], ["Ga", 0.5192, 0.4277, 0.3392], ["Ga", 0.426, 0.4814, 0.7385], ["Ga", 0.7146, 0.9536, 0.5422], ["Ga", 0.2829, 0.3646, 0.2135], ["Sr", 0.7103, 0.6271, 0.9006], ["Sr", 0.0059, 0.4588, 0.1663], ["Ga", 0.0219, 0.8934, 0.0046], ["Ga", 0.3154, 0.625, 0.5703], ["O", 0.4845, 0.5972, 0.6534], ["Ga", 0.6824, 0.7819, 0.2007], ["Sr", 0.1361, 0.8272, 0.6958], ["O", 0.8046, 0.4882, 0.2281], ["Ga", 0.5339, 0.6784, 0.3825], ["O", 0.0142, 0.9226, 0.8472], ["O", 0.8004, 0.7441, 0.3013], ["Ga", 0.3134, 0.5953, 0.3092], ["O", 0.664, 0.487, 0.7151], ["O", 0.5977, 0.1552, 0.6896], ["Sr", 0.7899, 0.0504, 0.0598], ["O", 0.6328, 0.6747, 0.4984], ["Ga", 0.4349, 0.9442, 0.516], ["Ga", 0.516, 0.0445, 0.9837], ["O", 0.5509, 0.8041, 0.2957], ["O", 0.3838, 0.0893, 0.5127], ["O", 0.8611, 0.1315, 0.2383], ["O", 0.4672, 0.8728, 0.6424], ["Ga", 0.7464, 0.242, 0.2427], ["Ga", 0.1099, 0.3011, 0.9081], ["O", 0.2469, 0.4822, 0.1108], ["O", 0.7741, 0.2629, 0.0931], ["O", 0.8574, 0.0732, 0.8237], ["O", 0.3407, 0.8725, 0.4089], ["O", 0.0768, 0.1912, 0.8069], ["O", 0.7988, 0.8281, 0.5304], ["O", 0.9766, 0.4387, 0.3876], ["Ga", 0.5241, 0.2338, 0.7961], ["Sr", 0.6168, 0.2114, 0.492], ["O", 0.6611, 0.2877, 0.8648], ["O", 0.413, 0.2355, 0.3428], ["O", 0.9946, 0.0487, 0.0266], ["O", 0.1206, 0.3303, 0.5503], ["O", 0.7876, 0.5342, 0.4969], ["O", 0.4448, 0.0089, 0.2631], ["Sr", 0.3218, 0.3047, 0.5443], ["Ga", 0.7909, 0.6915, 0.4526], ["Ga", 0.0999, 0.6999, 0.409], ["Sr", 0.9857, 0.1715, 0.6191], ["O", 0.5793, 0.5627, 0.2897], ["Ga", 0.7648, 0.3858, 0.7704], ["O", 0.9679, 0.9429, 0.6362], ["Ga", 0.8759, 0.9197, 0.7604], ["O", 0.4227, 0.9363, 0.0294], ["O", 0.8737, 0.4878, 0.8224], ["O", 0.1519, 0.3195, 0.2762], ["O", 0.0505, 0.3039, 0.043], ["O", 0.2285, 0.0946, 0.0383], ["O", 0.0126, 0.6044, 0.0218], ["O", 0.795, 0.8134, 0.8354], ["Sr", 0.1759, 0.6965, 0.1209], ["O", 0.8156, 0.2647, 0.6922], ["Ga", 0.1855, 0.9146, 0.3503], ["Ga", 0.6509, 0.3112, 0.0222], ["Ga", 0.3956, 0.8477, 0.2584], ["Ga", 0.596, 0.9908, 0.2985], ["O", 0.3049, 0.7096, 0.7108], ["O", 0.2695, 0.308, 0.9149], ["O", 0.9125, 0.854, 0.1038], ["Ga", 0.7376, 0.1349, 0.7456], ["Ga", 0.3315, 0.1962, 0.9966], ["O", 0.5646, 0.7604, 0.826], ["Ga", 0.2173, 0.5755, 0.77], ["O", 0.1613, 0.5947, 0.3089], ["Ga", 0.6552, 0.8825, 0.817], ["O", 0.4406, 0.3343, 0.7203], ["O", 0.0038, 0.1764, 0.42], ["O", 0.3639, 0.4485, 0.3173], ["Ga", 0.9244, 0.8331, 0.2539], ["Ga", 0.3486, 0.0955, 0.3599], ["O", 0.7905, 0.0844, 0.506], ["Ga", 0.4615, 0.7431, 0.7171], ["O", 0.9259, 0.9427, 0.3669], ["O", 0.3943, 0.6377, 0.4396], ["Sr", 0.0078, 0.5169, 0.5826], ["O", 0.1174, 0.8585, 0.4818], ["O", 0.955, 0.7011, 0.4753], ["Sr", 0.0751, 0.1501, 0.1826], ["O", 0.7669, 0.3021, 0.3835], ["Ga", 0.2738, 0.9502, 0.0576], ["O", 0.4362, 0.147, 0.8909], ["O", 0.0731, 0.7955, 0.2799], ["O", 0.1669, 0.6428, 0.5381], ["Ga", 0.6303, 0.5301, 0.5696], ["O", 0.5883, 0.3485, 0.2267], ["Ga", 0.8232, 0.4425, 0.3738], ["Ga", 0.5026, 0.2163, 0.2105], ["O", 0.3675, 0.6986, 0.2133], ["O", 0.6354, 0.4635, 0.0249], ["O", 0.2869, 0.4911, 0.6531], ["Ga", 0.0043, 0.0821, 0.8806], ["O", 0.6794, 0.674, 0.0983], ["O", 0.2008, 0.0672, 0.3361], ["O", 0.6419, 0.002, 0.9115], ["O", 0.7203, 0.9704, 0.6968], ["Ga", 0.0019, 0.5531, 0.8829]]}, "structure_after_r2scan": {"lattice_angstrom": [[11.982, -0.254, 0.339], [-0.254, 12.192, -0.158], [0.339, -0.158, 11.751]], "sites_fractional": [["O", 0.6938, 0.9423, 0.1915], ["O", 0.1733, 0.8557, 0.9913], ["O", 0.3725, 0.2745, 0.129], ["O", 0.1283, 0.4434, 0.8627], ["Ga", 0.9548, 0.8687, 0.4962], ["O", 0.0765, 0.6259, 0.7719], ["Ga", 0.062, 0.3219, 0.4139], ["O", 0.3373, 0.5365, 0.8615], ["Ga", 0.2581, 0.4458, 0.9635], ["O", 0.5485, 0.4222, 0.4863], ["O", 0.5844, 0.9758, 0.4575], ["O", 0.622, 0.1517, 0.2963], ["Ga", 0.6961, 0.5523, 0.1615], ["O", 0.5635, 0.1715, 0.0752], ["Ga", 0.8857, 0.0891, 0.3776], ["O", 0.2661, 0.8802, 0.1984], ["Ga", 0.5233, 0.4355, 0.3341], ["Ga", 0.4209, 0.4788, 0.73], ["Ga", 0.7098, 0.9568, 0.5382], ["Ga", 0.284, 0.3694, 0.2124], ["Sr", 0.6935, 0.6303, 0.8904], ["Sr", 0.0184, 0.4547, 0.1721], ["Ga", 0.0284, 0.8954, 0.0022], ["Ga", 0.2976, 0.6229, 0.5607], ["O", 0.5025, 0.5933, 0.6685], ["Ga", 0.6891, 0.794, 0.2014], ["Sr", 0.1333, 0.8155, 0.6891], ["O", 0.8181, 0.5047, 0.2305], ["Ga", 0.5397, 0.6811, 0.3868], ["O", 0.014, 0.9142, 0.8427], ["O", 0.7992, 0.7501, 0.2998], ["Ga", 0.3213, 0.5961, 0.3013], ["O", 0.6748, 0.4774, 0.7105], ["O", 0.5976, 0.1581, 0.698], ["Sr", 0.7942, 0.0582, 0.0545], ["O", 0.6327, 0.6757, 0.5022], ["Ga", 0.4319, 0.939, 0.5161], ["Ga", 0.5148, 0.0584, 0.9785], ["O", 0.554, 0.8031, 0.2985], ["O", 0.3757, 0.0772, 0.5194], ["O", 0.8605, 0.133, 0.237], ["O", 0.47, 0.8624, 0.6336], ["Ga", 0.7502, 0.2393, 0.2455], ["Ga", 0.1074, 0.2903, 0.9059], ["O", 0.2463, 0.48, 0.1116], ["O", 0.7727, 0.2655, 0.0939], ["O", 0.8613, 0.0653, 0.8248], ["O", 0.3386, 0.8658, 0.4091], ["O", 0.0823, 0.182, 0.7996], ["O", 0.7957, 0.8375, 0.5225], ["O", 0.9749, 0.4407, 0.3942], ["Ga", 0.5214, 0.2465, 0.798], ["Sr", 0.6166, 0.219, 0.5025], ["O", 0.6427, 0.306, 0.8805], ["O", 0.4034, 0.2282, 0.3498], ["O", 0.0017, 0.0473, 0.0235], ["O", 0.1075, 0.3349, 0.5586], ["O", 0.7846, 0.5422, 0.4971], ["O", 0.4482, 0.003, 0.2645], ["Sr", 0.3088, 0.2975, 0.5461], ["Ga", 0.7882, 0.6967, 0.4521], ["Ga", 0.0948, 0.6964, 0.407], ["Sr", 0.9752, 0.1717, 0.6225], ["O", 0.5878, 0.5688, 0.2877], ["Ga", 0.7584, 0.3802, 0.7822], ["O", 0.9697, 0.9439, 0.633], ["Ga", 0.8743, 0.9183, 0.7588], ["O", 0.4283, 0.9402, 0.0155], ["O", 0.8745, 0.4844, 0.82], ["O", 0.1527, 0.3213, 0.2807], ["O", 0.0532, 0.2959, 0.0484], ["O", 0.2352, 0.0889, 0.0516], ["O", 0.0283, 0.5917, 0.027], ["O", 0.7818, 0.8176, 0.8315], ["Sr", 0.1869, 0.6954, 0.1127], ["O", 0.8115, 0.2526, 0.7182], ["Ga", 0.1885, 0.9059, 0.3447], ["Ga", 0.6489, 0.3251, 0.0434], ["Ga", 0.4032, 0.8417, 0.2579], ["Ga", 0.5971, 0.0013, 0.2991], ["O", 0.3038, 0.701, 0.7043], ["O", 0.2665, 0.3021, 0.9161], ["O", 0.9148, 0.8521, 0.1007], ["Ga", 0.7262, 0.1205, 0.7635], ["Ga", 0.3271, 0.1989, 0.0005], ["O", 0.5521, 0.7682, 0.8276], ["Ga", 0.2143, 0.5663, 0.7688], ["O", 0.1692, 0.5984, 0.3077], ["Ga", 0.647, 0.8866, 0.8154], ["O", 0.4388, 0.3344, 0.7151], ["O", 0.0023, 0.1804, 0.416], ["O", 0.3689, 0.4528, 0.3124], ["Ga", 0.9306, 0.8296, 0.2494], ["Ga", 0.3471, 0.0851, 0.3656], ["O", 0.7875, 0.0868, 0.5021], ["Ga", 0.4606, 0.7379, 0.7117], ["O", 0.9404, 0.9466, 0.3596], ["O", 0.3943, 0.6388, 0.4381], ["Sr", 0.9847, 0.5195, 0.5954], ["O", 0.1163, 0.8497, 0.4769], ["O", 0.9479, 0.7049, 0.4766], ["Sr", 0.0799, 0.1476, 0.1885], ["O", 0.7624, 0.3133, 0.3817], ["Ga", 0.281, 0.9485, 0.057], ["O", 0.4345, 0.1535, 0.8923], ["O", 0.0719, 0.785, 0.273], ["O", 0.1514, 0.6414, 0.5408], ["Ga", 0.6312, 0.5299, 0.5723], ["O", 0.5828, 0.3481, 0.2184], ["Ga", 0.8241, 0.4505, 0.3732], ["Ga", 0.4969, 0.2163, 0.2163], ["O", 0.3771, 0.697, 0.2029], ["O", 0.6588, 0.4755, 0.0321], ["O", 0.2894, 0.4899, 0.6422], ["Ga", 0.0086, 0.0711, 0.873], ["O", 0.6931, 0.6882, 0.0938], ["O", 0.2015, 0.0556, 0.3363], ["O", 0.6446, 0.0216, 0.8977], ["O", 0.7163, 0.9711, 0.6943], ["Ga", 1.0, 0.5398, 0.8894]]}, "run_times": ["r²SCAN and HSE06 on the channel's crystal in our DFT code (4 atoms): 11 s on 16 vCPUs (Intel Xeon).", "melt, quench and vibrations of the glass with PET-MAD, 6 runs (120 atoms): 3,420 to 3,560 s each on 4 vCPUs (AMD EPYC).", "r²SCAN relaxation of the glass in our DFT code, 6 runs (120 atoms): 211 to 1,237 s each on 16 vCPUs (AMD EPYC).", "levels of the glass in our DFT code, once with HSE06 and twice with dielectric-dependent PBE0, 6 runs (120 atoms): 498 to 1,607 s each on 16 vCPUs (AMD EPYC, Intel Xeon).", "melt and quench of the insulator on the channel with PET-MAD, 10 runs (297 atoms): 1,267 to 2,185 s each on 16 vCPUs (AMD EPYC).", "r²SCAN relaxation of the stack in our DFT code, 10 runs (387 atoms): 347 to 1,345 s each on 16 vCPUs (AMD EPYC, Intel Xeon)."]}